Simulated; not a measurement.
{"formula": "Ca4MgIn", "space_group": "C2/m", "property": "electric field gradients and quadrupole couplings", "method": {"name": "r²SCAN", "program": "dft", "known_error": "In our tests on 74 crystals, 83 quadrupole couplings of various elements lay typically 10% from the measured ones, and within 25% four times in five, though small ones can be far off."}, "notes": ["The gradients are for atoms at rest. Vzz is the tensor's principal value of largest size. A coupling is the size of eQVzz/h, for the isotope's tabulated quadrupole moment Q (Stone, IAEA, INDC(NDS)-0833, 2021). A site's number counts its element's sites in the structure's order.", "Spin–orbit coupling is left out, which can move the gradients at and beside In. In our tests it moved some heavy elements' by next to nothing, and Bi's in Bi₂Se₃ by over half."], "caution": "Some of these results are doubtful; see the notes after them.", "structure": {"cell": {"a": 14.118, "b": 3.874, "c": 7.77, "beta": 106.13}, "sites": [["Ca", "4i", 0.3548, 0, 0.184], ["Ca", "4i", 0.359, 0, 0.6721], ["Mg", "2a", 0, 0, 0], ["In", "2c", 0, 0, 0.5]], "relaxed_in": "r²SCAN", "starting_structure": "a calculated one from the Alexandria database"}, "values": {"sites": {"Ca1": {"Vzz_1e21_V_per_m2": -0.7, "asymmetry": 0.17, "isotope": "43Ca", "quadrupole_coupling_size_MHz": 0.693, "highest_NQR_line_MHz": 0.148}, "Ca2": {"Vzz_1e21_V_per_m2": 0.64, "asymmetry": 0.6, "isotope": "43Ca", "quadrupole_coupling_size_MHz": 0.628, "highest_NQR_line_MHz": 0.13}, "Mg": {"Vzz_1e21_V_per_m2": -0.53, "asymmetry": 1.0, "isotope": "25Mg", "quadrupole_coupling_size_MHz": 2.57, "highest_NQR_line_MHz": 0.679}, "In": {"Vzz_1e21_V_per_m2": 5.01, "asymmetry": 0.64, "Vzz_axis": "along b", "isotope": "115In", "quadrupole_coupling_size_MHz": 93.5, "highest_NQR_line_MHz": 15.1}}}, "ground_state": {"method": "r²SCAN", "program": "dft", "energy_above_hull_meV_per_atom": 52, "magnetic_order": "none"}, "notes_on_the_results": {"notes": ["At In, a coarser mesh of k-points changes the gradient by 14%.", "By Löwdin's projections, In's p orbital along the axis of Vzz holds 0.79 electrons, and the two across it 1.06 each on average. These counts move charge from anions to cations, so they compare only between sites with like neighbours, and to about 0.03 electron. In our tests such counts followed large changes of a gradient, but not always those of about 10%.", "At Ca1, Ca2 and Mg, a coarser mesh of k-points may change the gradient by up to a quarter, or by 0.04 × 10²¹ V/m² where it is small.", "Where the asymmetry is near 1, Vzz's sign and axis say little."]}, "run_times": {"this_property": ["r²SCAN single point with electric field gradients, 2 runs (6 atoms): 13 s (972 k-points) and 21 s (2,112 k-points) on 16 vCPUs (AMD EPYC).", "r²SCAN single point (6 atoms, 525 k-points): 12 s on 16 vCPUs (AMD EPYC).", "Together these used 12 vCPU-minutes."]}}